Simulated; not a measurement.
{"formula": "Sc4Ni2PtZn", "space_group": "R-3m", "property": "optical response and colour of a metal", "method": {"name": "r²SCAN", "program": "dft", "known_error": "In our tests on 21 metals, its reflectance near 633 nm missed the measured one by 4 percentage points in the median, but by 19 to 28 in copper, TiN and AuAl₂, and in an earlier test by 38 in VN."}, "notes": ["The spectrum is that of independent particles, without local fields or spin–orbit coupling. The free electrons' damping isn't calculated, but taken as 0.1 eV. The transitions between bands are smeared by 0.1 eV, and their lifetimes, which would smooth peaks and dips, are left out.", "A reflectance is a flat surface's at normal incidence, and the colour is that of its mirror reflection in daylight. They and ε are means over polarisations. The film is free-standing and has that mean ε, and the sunlight is AM1.5G. The sphere is far smaller than the wavelength, and a value for a range is a mean over photon energy. The dip is the lowest clear local minimum from 390 to 750 nm, and its place is only rough.", "These are the figures of the magnetic order that is given, and can change much with that order. The plasma energy and colour can be far off if the moments are false.", "The lowest plasmon is taken as the first energy at which ε₁ rises through zero with an ε₂ under 2, or under 5 if that zero is sharp. The strongest peak of energy loss can lie far higher. Over 8 eV ε₁ often grazes zero, so the plasmon can be many eV wide, and another zero could have counted. Its energy hasn't been tested against measurement."], "caution": "The crystal's structure or ground state is in some doubt; see the notes after the results.", "structure": {"cell": {"a": 4.561, "c": 22.434}, "sites": [["Sc", "6c", 0, 0, 0.1241], ["Sc", "6c", 0, 0, 0.3743], ["Ni", "6c", 0, 0, 0.2477], ["Pt", "3a", 0, 0, 0], ["Zn", "3b", 0, 0, 0.5]], "relaxed_in": "r²SCAN", "starting_structure": "a calculated one from the Alexandria database"}, "values": {"unscreened_plasma_energy_of_free_electrons_eV": 3.6, "polarisation_of_plasmon_and_onset": "none, as they are those of the mean ε", "lowest_plasmon_eV": 13.34, "interband_onset_eV": null, "reflectance_percent": {"450 nm": 38, "550 nm": 38, "633 nm": 44, "650 nm": 46}, "permittivity_at_633_nm": {"ε1": -1.2, "ε2": 9.2}, "dip_in_reflectance": {"wavelength_nm": 420, "reflectance_percent": 34}, "interband_ε2": {"0.5 eV": 115, "0.75 eV": 52, "1 eV": 26, "1.25 eV": 14, "1.5 eV": 10, "2 eV": 9.1, "3 eV": 8.5, "5 eV": 9.1}, "plasmonic_quality_−ε1/ε2_at_633_nm": 0.13, "colour_CIELAB": {"L*": 69, "a*": 3, "b*": 2, "C*": 3}, "sunlight_absorbed_by_an_opaque_piece_percent": 42, "daylight_through_a_10_nm_film_percent": 42, "width_of_hyperbolic_range_eV": 0.0, "absorption_of_a_small_sphere_in_water_um2_per_um3": {"400 to 700 nm": 22, "700 to 1350 nm": 8.3}, "mean_interband_ε2_from_800_to_2500_nm": 35}, "ground_state": {"method": "r²SCAN", "program": "dft", "energy_above_hull_meV_per_atom": 36, "magnetic_order": "antiferromagnetic"}, "notes_on_the_results": {"notes": ["The mean ε₁ first rises through zero at 2.09 eV, but with an ε₂ of 9.3 that is too damped to count as a plasmon. The lowest zero that is sharp, or has little loss, is the plasmon at 13.34 eV.", "Up to 8 eV, the mean ε₂ of the transitions between bands has a local peak of 12 at 3.9 eV. It is already over 1 at 0.3 eV, the lowest energy that is looked at, so no onset is given. A clear window, in which it stays under 1 just above the plasmon, is looked for only where the plasmon lies under 5 eV.", "At 633 nm, depending on the polarisation, it reflects 42% across c and 46% along c, a contrast of 4 points.", "The absorption of a small sphere of it in water has no strong, clear peak between 0.5 and 5 eV, but rises to 54 μm² per μm³ by 5 eV. The sphere's plasmon needs ε₁ near −3.5 and a small ε₂.", "From 4.20 eV to 4.33 eV, ε₁ is negative for one polarisation and positive for another, and that is the widest of several such stretches. But to count as hyperbolic it has to be larger in size than ε₂ in both, and no such range is 0.05 eV wide. Within that stretch it comes nearest at 4.30 eV, where ε is 0.26 + 11i across c and −0.22 + 11i along c.", "The remaining notes are on the crystal's structure and ground state.", "DFT often gives a metal weak moments that the real one lacks, so this one's may not be real."]}, "run_times": {"this_property": ["r²SCAN single point with independent-particle optics (8 atoms, 864 k-points, 132 bands, k·p interpolation between the k-points, spin-polarised): 90 s on 16 vCPUs (AMD EPYC)."]}}